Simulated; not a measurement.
{"material": "amorphous Zr₅₈Ta₄₂ oxide", "family": "amorphous high-κ oxides", "design": {"base": "Zr", "second": "Ta", "second_percent": 42, "third": null, "third_percent": 0, "fourth": null, "fourth_percent": 0, "nitrogen": 0}, "nominal_atomic_percent": {"O": 68.85, "Ta": 13.08, "Zr": 18.07}, "method": "One cell of this glass, which learned potentials quenched from the melt and DFT then relaxed. One cell's values scatter about the glass's. Springs kept the hot anions from pairing. So fast a quench leaves more disorder than a real glass has, and the composition may really crystallise or unmix. VASP then calculated the cells in r²SCAN+rVV10 at one k-point, without spin. A cell counts as relaxed if no force is over 0.15 eV/Å. A learned potential proposes how the ions follow a strain or a field, and directions in which it slides are pinned. That can leave one cell's modulus a fifth too high. The moduli are Voigt's averages, an upper bound. Neighbours are counted within 1.32 times the cation's usual distance to its three nearest anions, and their means are over the cations. The mean bond length averages each kind of bond's median. The formation energy is from the elements' crystals and molecules, whose runs had their own cutoff and k-meshes, with no correction. The electrons' responses are plain r²SCAN's. The spectrum is of independent electrons on a finer mesh, with the empty bands raised by HSE06's shift. Tauc's line is fitted where α is 30,000 to 200,000 per cm, and no gap is given where it ends well below the cells' lowest transitions. The index is at 633 nm, from ε∞ in a finite field, with that spectrum's dispersion.", "check_against_measurements": {"summary": "Against measurements on dense films and bulk glasses of oxides and oxynitrides, this method's mean error, and its root-mean-square error in a change, were: density 1% low and 5% (45 cases); Young's modulus 18% low and 21% (29 cases); index 1% high and 3% (34 cases); dielectric constant κ 3% low and 37% (76 cases); Tauc gap 13% low and 23% (31 cases, and 1 with no value). Over amorphous materials of all sorts, they were 1% high and 2% for 50 bond lengths, and 1% high and 13% for 53 coordination numbers. No formation energy or thermal conductivity was compared.", "properties": {"density": {"bar": "met", "least_change_taken_as_resolved": "12%"}, "Young's modulus": {"bar": "missed, with an error in a change of 21% (23% among films), against a bar of 11% and 64% for predicting no change", "least_change_taken_as_resolved": "26%"}, "refractive index": {"bar": "missed, with an error in a change of 4.1% among films, against a bar of 3.5% and 19% for predicting no change", "least_change_taken_as_resolved": "7%"}, "dielectric constant κ": {"bar": "missed, with an error in a change of 37% (45% among films), against a bar of 15% and 90% for predicting no change", "least_change_taken_as_resolved": "57%"}, "Tauc gap": {"bar": "missed, with an error in a change of 23%, against a bar of 9% and 39% for predicting no change", "least_change_taken_as_resolved": "26%"}, "mean bond length": {"bar": "missed, with an error in a change of 2.7% among films, against a bar of 2% and 22% for predicting no change", "least_change_taken_as_resolved": "4%"}, "mean coordination number": {"bar": "missed, with an error in a change of 13% (15% among films), against a bar of 10% and 69% for predicting no change", "least_change_taken_as_resolved": "17%"}}}, "known_limit": "In the comparison with measurements, five of nine films with much La or Zr had a calculated κ of 1.6 to 1.8 times the measured one, though two of LaLuO₃ had a third too little. So a rise in κ that comes from adding either may not be real.", "atoms_in_the_cell": {"O": 66, "Ta": 12, "Zr": 18}, "density_g_per_cm3": 6.644, "youngs_modulus_gpa": 106.118, "mean_coordination": 6.267, "mean_bond_length_angstrom": 2.087, "formation_energy_ev_per_atom": -3.393, "static_dielectric_constant": 21.774, "refractive_index": 2.174, "tauc_gap_ev": 4.902, "bulk_modulus_gpa": 84.863, "shear_modulus_gpa": 41.08, "electronic_dielectric_constant": 4.55, "hse06_gap_between_levels_at_gamma_ev": 4.633, "failures": [], "structure_from_the_learned_potential": {"cubic_cell_side_angstrom": 10.751, "positions_angstrom": {"O": [[4.373, 7.876, 8.544], [8.191, 1.472, 5.413], [9.69, 4.025, 0.954], [1.281, 5.397, 6.982], [9.456, 9.529, 8.719], [0.371, 2.289, 4.13], [6.599, 6.344, 7.36], [2.311, 0.682, 8.941], [6.713, 3.75, 5.694], [3.608, 9.071, 3.961], [4.274, 2.783, 7.829], [10.463, 0.707, 9.763], [3.021, 10.74, 2.07], [2.141, 6.815, 2.548], [9.59, 8.217, 0.561], [2.4, 4.494, 3.357], [9.011, 9.892, 6.166], [1.786, 2.709, 7.012], [10.304, 7.1, 8.383], [4.924, 0.652, 9.679], [9.439, 4.528, 5.738], [8.486, 2.275, 2.719], [4.045, 4.998, 1.133], [1.413, 8.795, 8.673], [6.287, 1.404, 1.081], [8.388, 6.042, 10.278], [1.211, 3.179, 1.528], [3.51, 10.001, 6.788], [5.102, 4.362, 3.42], [8.442, 10.488, 0.935], [9.152, 10.684, 3.497], [4.242, 4.552, 5.849], [7.602, 5.473, 3.98], [9.981, 1.809, 7.086], [5.847, 1.307, 6.586], [0.789, 2.933, 9.564], [1.099, 9.018, 1.027], [7.186, 8.917, 9.781], [0.731, 5.877, 0.235], [0.836, 10.701, 6.601], [7.424, 0.705, 8.393], [6.539, 10.206, 4.524], [3.779, 2.124, 1.346], [7.083, 7.626, 4.983], [5.905, 2.01, 3.455], [0.298, 0.897, 1.558], [9.632, 7.148, 5.919], [7.186, 3.344, 8.28], [4.63, 7.376, 2.003], [7.108, 4.465, 1.325], [5.809, 3.312, 10.198], [10.033, 8.277, 3.397], [3.539, 5.205, 9.016], [5.92, 6.712, 10.223], [8.685, 2.168, 10.386], [3.881, 9.521, 0.069], [4.664, 6.755, 4.478], [5.678, 9.964, 2.101], [7.509, 7.778, 2.533], [9.413, 4.401, 8.326], [9.949, 5.669, 3.144], [3.285, 1.734, 4.486], [1.158, 10.573, 3.972], [6.396, 9.214, 7.18], [2.713, 7.399, 10.683], [1.414, 8.285, 5.809]], "Ta": [[8.615, 0.058, 9.753], [3.766, 5.746, 3.052], [5.717, 2.066, 8.677], [8.812, 7.1, 4.113], [6.2, 7.836, 8.424], [2.387, 9.731, 5.301], [10.59, 2.332, 0.348], [7.23, 10.675, 6.223], [0.877, 1.586, 8.157], [10.226, 5.605, 7.136], [4.093, 6.221, 10.414], [4.595, 0.379, 0.922]], "Zr": [[10.165, 9.762, 1.972], [0.509, 7.652, 10.237], [3.18, 9.675, 8.786], [2.959, 4.286, 7.308], [7.691, 7.56, 0.496], [7.327, 0.645, 2.785], [8.43, 3.122, 6.714], [2.919, 8.689, 1.787], [1.937, 1.709, 2.95], [6.142, 5.656, 5.454], [0.849, 5.15, 2.038], [5.421, 3.245, 1.645], [5.703, 8.43, 3.594], [7.927, 4.107, 10.11], [8.527, 4.16, 2.7], [10.256, 0.819, 5.071], [4.962, 2.599, 5.126], [10.545, 8.821, 7.125]]}}, "structure_relaxed_by_dft": {"cubic_cell_side_angstrom": 10.677, "positions_angstrom": {"O": [[4.38, 8.034, 8.081], [8.267, 1.621, 5.023], [9.911, 3.876, 1.658], [1.34, 5.257, 6.548], [9.433, 9.288, 8.559], [0.198, 2.522, 3.881], [6.541, 6.242, 7.173], [1.893, 0.527, 9.071], [6.628, 3.639, 5.623], [3.858, 9.269, 4.17], [4.242, 2.418, 7.561], [9.968, 0.789, 9.824], [2.914, 10.547, 2.002], [2.22, 6.754, 2.525], [9.186, 8.565, 0.427], [2.446, 4.346, 3.382], [9.236, 9.736, 5.797], [1.266, 2.548, 6.928], [10.409, 6.852, 8.087], [4.448, 0.91, 9.796], [9.449, 4.105, 5.599], [7.668, 2.815, 2.536], [4.022, 4.852, 1.28], [1.387, 8.58, 8.635], [6.199, 1.466, 1.056], [8.675, 6.312, 10.066], [1.485, 3.189, 1.24], [3.546, 10.302, 6.901], [5.355, 4.586, 3.39], [8.373, 0.05, 1.067], [9.214, 0.198, 3.363], [4.087, 4.203, 5.678], [7.8, 5.335, 3.979], [9.364, 1.351, 7.203], [6.377, 1.337, 6.806], [0.595, 2.921, 9.397], [1.035, 8.786, 0.814], [6.937, 8.694, 9.819], [0.638, 5.979, 0.282], [0.813, 0.031, 6.623], [7.114, 0.723, 9.142], [6.691, 10.143, 4.513], [3.878, 2.138, 1.753], [7.057, 7.496, 4.887], [5.663, 1.84, 3.642], [0.419, 0.978, 1.511], [9.638, 6.987, 5.75], [6.867, 3.459, 8.254], [4.723, 7.339, 2.122], [6.965, 5.127, 1.013], [5.505, 3.499, 10.198], [10.034, 8.316, 3.258], [3.257, 4.787, 8.826], [5.86, 6.4, 9.769], [8.684, 2.93, 10.46], [3.959, 9.411, 0.013], [4.537, 6.727, 4.615], [5.71, 9.966, 2.138], [7.538, 7.748, 2.503], [9.17, 4.414, 8.062], [10.117, 5.686, 3.318], [3.119, 1.422, 4.709], [1.148, 10.669, 3.931], [6.812, 9.224, 7.178], [3.132, 7.03, 10.54], [1.602, 8.501, 5.681]], "Ta": [[8.391, 10.221, 9.869], [3.769, 5.68, 3.16], [5.621, 2.027, 8.797], [8.813, 7.067, 3.928], [6.143, 7.746, 8.214], [2.595, 10.089, 5.283], [10.494, 2.454, 0.375], [7.555, 10.565, 6.089], [0.486, 1.346, 8.2], [10.213, 5.441, 6.822], [4.162, 5.577, 10.222], [4.534, 0.427, 1.033]], "Zr": [[10.147, 9.804, 1.905], [10.664, 7.553, 10.026], [3.078, 9.609, 8.786], [2.733, 3.9, 7.112], [7.345, 7.169, 0.594], [7.269, 0.791, 2.81], [8.158, 2.978, 6.77], [2.889, 8.448, 1.499], [2.034, 1.759, 2.787], [6.145, 5.554, 5.233], [0.946, 5.072, 2.003], [5.744, 3.376, 1.733], [5.652, 8.415, 3.63], [7.742, 4.462, 9.836], [9.109, 3.756, 3.513], [10.305, 0.91, 4.992], [4.945, 2.327, 5.384], [0.03, 8.643, 6.916]]}}, "run_times": ["melt and quench on the learned potential PET-MAD-S 1.6 (with VASP's single points, to correct its pressure), 6 runs (96 to 103 atoms): 2,937 to 6,684 s each on 4 vCPUs (AMD EPYC, Intel Xeon).", "r²SCAN+rVV10 relaxation in VASP, 6 runs (96 to 103 atoms): 292 to 2,525 s each on 16 vCPUs (AMD EPYC, Intel Xeon).", "r²SCAN response to a field in VASP, 4 runs (96 to 103 atoms): 1,552 to 2,463 s each on 16 vCPUs (AMD EPYC).", "r²SCAN+rVV10 force constants in VASP, 4 runs (96 to 103 atoms): 435 to 682 s each on 16 vCPUs (AMD EPYC, Intel Xeon).", "r²SCAN+rVV10 elastic constants in VASP, 6 runs (96 to 103 atoms): 807 to 1,195 s each on 16 vCPUs (AMD EPYC, Intel Xeon).", "HSE06 levels in VASP, 4 runs (96 to 103 atoms): 176 to 228 s each on 16 vCPUs (AMD EPYC, Intel Xeon).", "r²SCAN optical spectrum in VASP, 4 runs (96 to 103 atoms): 609 to 1,010 s each on 16 vCPUs (AMD EPYC, Intel Xeon)."]}